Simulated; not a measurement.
{"material": "Pm-3n V₃Sb(100) on P6₃/mmc Zr(10-10)", "family": "joints between two conductors", "design": {"substrate": "Zr", "film": "V3Sb", "fit": 1}, "method": "One abrupt interface between two stoichiometric slabs in vacuum, at 0 K, with the film strained to the substrate. Indices are on the axes of each space group's standard setting. Each crystal was relaxed beforehand in r²SCAN+rVV10 in VASP. The learned potential PET-MAD ranked its faces and endings, and with D3 chose the arrangement, and but for magnetic metals and some other magnets set the film's thinning and inner displacements and each slab's far face, which DFT holds as they are. r²SCAN+rVV10 in our DFT code (PAW, 480 eV, dipole correction) relaxed up to 6 Å on each side of the interface, and the same atoms of each slab alone, for up to three pairs of endings. The values are those of the pair with the highest work of separation less the cost of its two cuts, which is the potential's less what the bare slabs gain in DFT.", "check_against_measurements": {"summary": "The works were compared with published values for 30 pairs. The 6 pairs of solid elements, whose values rest on estimated surface energies, were 0.27 J/m² off (root mean square), but the 24 of a metal on a carbide, nitride or boride, mostly measured as liquid drops and then raised by 28% (the median by which the solid metals' calculated surface energies exceed their liquids' measured surface tensions), were 1.3 J/m² too high on average, and their differences hardly beat predicting none (1.15 against 1.26 J/m²). The work functions of 41 faces, nearly all of elements, were 0.31 eV off, and 0.11 eV too low on average. Works between other compounds, and the distance, are unchecked. About a fifth of the library was added after this comparison: most of its magnets, ordered alloys and semimetals, every crystal of over 24 atoms, and those with Pr, Nd or a noble gas.", "properties": {"work of separation": {"bar": "missed, with an error in a change of 1.18 J/m², against a bar of 0.45 and 1.44 for predicting no change", "least_change_taken_as_resolved": "1.45 J/m²"}, "contact potential": {"bar": "missed, with an error in a change of 0.41 eV, against a bar of 0.30 and 0.82 for predicting no change", "least_change_taken_as_resolved": "0.45 eV"}}}, "warnings": ["Nothing tests how far the two crystals would react in time, or whether this interface could be grown. Other faces, endings or oxygen contents can give very different values."], "substrate": {"formula": "Zr", "space_group": "P6_3/mmc", "lattice_lengths_A": [3.236, 3.236, 5.14], "face": "(10-10)", "cells_in_the_ending": 1, "outer_planes_before_relaxing": "Zr, Zr at 0.9 Å, Zr at 2.8 Å", "bare_work_function_eV": 3.79}, "film": {"formula": "V3Sb", "space_group": "Pm-3n", "lattice_lengths_A": [4.899, 4.899, 4.899], "face": "(100)", "cells_in_the_ending": 1, "outer_planes_before_relaxing": "V, V₂Sb at 1.2 Å, V at 2.4 Å", "on_the_relaxed_bare_face": "each element's outermost atom lies at a depth of 0.0 Å for V and 0.9 Å for Sb", "note": "The lattice lengths are the unstrained crystal's, and the bare levels the strained film's.", "bare_work_function_eV": 3.64}, "fit": "2 cells of V₃Sb(100) on 3 of Zr(10-10), with [010] along [0001], in 49.9 Å² and 70 atoms; the film is strained by +4.9% and −0.9% in the plane and −0.7% along its normal", "values": {"work_of_separation_J_per_m2": 3.93, "shortest_distance_across_A": 2.47, "contact_potential_eV": -0.15}, "standard_errors": {}, "definitions": {"work_of_separation_J_per_m2": "The energy to part the interface into two relaxed slabs, with the film still strained.", "shortest_distance_across_A": "The shortest distance between an atom of the substrate and one of the film.", "contact_potential_eV": "The film's work function less the substrate's, on the bare faces that join."}, "search": ["the learned potential PET-MAD, with D3's dispersion, relaxed 32 placings of 2 pairs of endings, and has a work of separation of 4.12 J/m² for this one", "Zr ends, before relaxing and in one cell of its face, in Zr, Zr at 0.9 Å, Zr at 2.8 Å", "V₃Sb ends, before relaxing and in one cell of its face, in V, V₂Sb at 1.2 Å, V at 2.4 Å"], "other_endings": ["in the same DFT with V₃Sb ending in V₂Sb, V at 1.2 Å, V₂Sb at 2.4 Å, which ranks 0.84 J/m² behind: contact potential +0.21 eV and work of separation 3.24 J/m², with a bare work function of 4.00 eV for V₃Sb and V–Zr nearest across (its joined cell's furthest atom, of Zr, moved 1.59 Å; less sure, for a rearranged joined cell)"], "bonding": "shortest distance across 2.47 Å (V–Zr, the film's atom first); contacts within 1.17 times their covalent radii and 0.7 Å of both atoms' shortest: V–Zr 30.1 per nm² at 2.47–3.41 Å, Sb–Zr 6.0 per nm² at 2.78–3.06 Å", "structure": {"cell_A": [[0.0, 5.14, 0.0], [-9.709, 0.0, 0.0], [0.0, 0.0, 38.4]], "symbols": "Zr Zr Zr Zr Zr Zr Zr Zr Zr Zr Zr Zr Zr Zr Zr Zr Zr Zr Zr Zr Zr Zr Zr Zr Zr Zr Zr Zr Zr Zr V V Sb V V V Sb V V V Sb V V V Sb V V V Sb V V V Sb V V V Sb V V V Sb V V V Sb V V V Sb V", "substrate_atoms": 30, "positions_from_the_learned_potential_A": [[-3.25, 3.86, 7.02], [-4.87, 1.29, 7.9], [-4.86, 3.86, 9.7], [-6.48, 1.29, 10.61], [-3.24, 3.86, 12.47], [-4.85, 1.28, 13.41], [-4.78, 3.85, 15.27], [-6.48, 1.28, 16.09], [-3.28, 3.85, 18.43], [-4.86, 1.28, 18.9], [-0.02, 3.86, 7.02], [-1.63, 1.29, 7.9], [-1.63, 3.86, 9.7], [-3.24, 1.29, 10.61], [-0.0, 3.86, 12.47], [-1.62, 1.28, 13.41], [-1.6, 3.86, 15.39], [-3.25, 1.28, 16.23], [-9.59, 3.84, 18.14], [-1.64, 1.28, 18.89], [-6.49, 3.86, 7.02], [-8.1, 1.29, 7.9], [-8.1, 3.86, 9.7], [-0.01, 1.29, 10.61], [-6.47, 3.86, 12.47], [-8.09, 1.28, 13.41], [-8.1, 3.86, 15.19], [-9.64, 1.29, 16.21], [-6.44, 3.85, 17.77], [-8.0, 1.27, 19.06], [-3.76, 5.12, 30.97], [-3.76, 2.56, 30.97], [-1.33, 1.27, 31.38], [-1.33, 3.85, 30.09], [-2.58, 1.27, 28.83], [-0.09, 1.27, 28.83], [-3.76, 3.84, 28.68], [-1.33, 3.85, 27.53], [-3.77, 5.13, 26.34], [-3.77, 2.56, 26.34], [-1.34, 1.27, 26.34], [-1.35, 3.85, 25.19], [-2.62, 1.28, 23.99], [-0.06, 1.27, 23.98], [-3.78, 3.85, 23.89], [-1.34, 3.86, 22.72], [-3.72, 5.05, 21.38], [-3.73, 2.65, 21.38], [-1.36, 1.28, 21.67], [-1.13, 3.86, 20.51], [-8.62, 5.12, 30.97], [-8.61, 2.56, 30.97], [-6.18, 1.27, 31.38], [-6.19, 3.85, 30.09], [-7.43, 1.27, 28.83], [-4.95, 1.27, 28.83], [-8.61, 3.84, 28.68], [-6.19, 3.85, 27.53], [-8.62, 5.13, 26.34], [-8.62, 2.56, 26.34], [-6.19, 1.27, 26.34], [-6.17, 3.85, 25.18], [-7.43, 1.28, 23.9], [-4.95, 1.27, 23.9], [-8.6, 3.84, 23.96], [-6.2, 3.84, 22.59], [-8.67, 5.1, 21.57], [-8.66, 2.6, 21.56], [-6.19, 1.27, 21.47], [-6.15, 3.85, 20.28]], "relaxed_positions_A": [[-3.25, 3.86, 7.02], [-4.87, 1.29, 7.9], [-4.86, 3.86, 9.7], [-6.48, 1.29, 10.61], [-3.24, 3.86, 12.47], [-4.85, 1.28, 13.41], [-4.83, 3.85, 15.32], [-6.52, 1.28, 16.1], [-3.34, 3.85, 18.53], [-4.89, 1.28, 18.87], [-0.02, 3.86, 7.02], [-1.63, 1.29, 7.9], [-1.63, 3.86, 9.7], [-3.24, 1.29, 10.61], [0.0, 3.86, 12.47], [-1.62, 1.28, 13.41], [-1.63, 3.85, 15.35], [-3.22, 1.28, 16.23], [-9.74, 3.85, 18.07], [-1.7, 1.28, 18.95], [-6.49, 3.86, 7.02], [-8.1, 1.29, 7.9], [-8.1, 3.86, 9.7], [-0.01, 1.29, 10.61], [-6.47, 3.86, 12.47], [-8.09, 1.28, 13.41], [-8.12, 3.85, 15.21], [-9.66, 1.28, 16.18], [-6.54, 3.85, 17.83], [-8.07, 1.28, 19.12], [-3.73, 5.13, 31.01], [-3.73, 2.57, 31.01], [-1.3, 1.28, 31.42], [-1.3, 3.85, 30.13], [-2.54, 1.28, 28.87], [-0.06, 1.28, 28.87], [-3.73, 3.85, 28.72], [-1.3, 3.85, 27.57], [-3.73, 5.14, 26.38], [-3.73, 2.57, 26.38], [-1.3, 1.28, 26.38], [-1.31, 3.85, 25.22], [-2.56, 1.28, 24.02], [-0.03, 1.28, 24.02], [-3.74, 3.85, 23.91], [-1.3, 3.85, 22.75], [-3.66, 5.06, 21.39], [-3.66, 2.64, 21.39], [-1.29, 1.28, 21.7], [-1.07, 3.85, 20.49], [-8.58, 5.13, 31.01], [-8.58, 2.57, 31.01], [-6.15, 1.28, 31.42], [-6.15, 3.85, 30.13], [-7.4, 1.28, 28.87], [-4.91, 1.28, 28.87], [-8.58, 3.85, 28.72], [-6.16, 3.85, 27.57], [-8.59, 5.14, 26.38], [-8.59, 2.57, 26.38], [-6.16, 1.28, 26.38], [-6.13, 3.85, 25.19], [-7.39, 1.28, 23.93], [-4.91, 1.28, 23.95], [-8.56, 3.85, 23.99], [-6.17, 3.85, 22.61], [-8.59, 5.1, 21.59], [-8.59, 2.61, 21.59], [-6.13, 1.28, 21.49], [-6.02, 3.85, 20.25]], "largest_force_eV_per_A": 0.065}, "run_times": ["structure search with the learned potential PET-MAD and D3 (70 atoms): 152 s on 16 vCPUs (Intel Xeon).", "r²SCAN+rVV10 relaxation of a slab in our DFT code, 5 runs (30 to 70 atoms): 63 to 322 s each on 16 vCPUs (AMD EPYC, Intel Xeon).", "r²SCAN+rVV10 single point of a slab in our DFT code, 5 runs (30 to 70 atoms): 54 to 266 s each on 16 vCPUs (Intel Xeon)."]}